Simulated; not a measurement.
{"material": "amorphous Ti₀.₇Mg₀.₃O₁.₇ on In₂AsP", "family": "amorphous insulators on silicon, germanium and other cubic channels", "design": {"channel": "In2AsP", "host": "Ti", "guest": "Mg", "share": 0.3, "nitrogen": 0}, "what": "one periodic stack of amorphous Ti₀.₇Mg₀.₃O₁.₇ and In₂AsP(001), with two interfaces", "formula": "In48Mg17Ti40As20O109P20", "method": "A stack is periodic, with two abrupt interfaces on In₂AsP(001), and has no native oxide, interlayer, hydrogen or fixed charge. Both of the channel's faces end in In. The insulator has just enough extra anions to take the electrons of the faces' cut bonds. The channel is an unstrained, ordered cell of eight atoms, and not a random alloy. The insulator was melted and quenched between the faces by the learned potential PET-MAD, with every mass set to 25 u, under restraints that keep the channel whole, its back bonds free of anions, the anions apart and the film unpolarised. Then r²SCAN relaxed it for up to about eight steps at one k-point, with the channel's inner planes held, and lined up the two sides by the potentials at their atoms. The insulator's edges are medians over 6 cells of the glass alone, which PET-MAD quenched and r²SCAN relaxed. They are from PBE0 with 1/ε∞ of exact exchange, in one snapshot of PET-MAD's zero-point and 300 K vibrations. The channel's edges are HSE06's at r²SCAN's lattice, with the valence edge raised as spin–orbit coupling raises r²SCAN's. The code is our DFT code, but for the channel's lattice and spin–orbit shift and the glass's ε∞, which are VASP's.", "check_against_measurements": {"summary": "This method failed its check, against internal photoemission from one group on 12 channels and photoemission from seven groups on silicon. Between channels, a change in the insulator's conduction edge over the channel's valence edge was 0.68 eV off (root mean square), where 0.5 was allowed and predicting no change gives 0.70. A change of insulator was 0.69 eV off for electrons, against 0.64, and 0.87 for holes, against 0.92. Without silica, both were about twice as far off as predicting no change. Against internal photoemission, the conduction edges of insulators other than silica lay 0.5 eV too low on silicon, on average, and 0.5 eV too high on germanium. Barriers for holes were 0.7 eV too high on average, and Al₂O₃'s and HfO₂'s on silicon 0.9 to 2.3 eV too high. Nine of the alloy channels weren't compared, SiGe among them. The channel's gap, which the barrier for electrons subtracts, is unchecked, as are the density, the permittivity and the bonds.", "properties": {}}, "caveats": ["The potential feels no long-range field, and it sets where the ions near the interface end up, and so the interface's dipole. Melting eight pairs again in r²SCAN moved their mean barriers by up to 0.7 eV, and the standard errors leave that out.", "A stack has a gap if r²SCAN gives it over 0.3 eV at its one k-point. The others are averaged in, and the mean is unsound if they are the majority.", "By our own rule, a cell is partly crystallised if its cations' strongest Bragg peak is over half a perfect crystal's. Glassy ones have 0.15 to 0.4 of it, and some lie between.", "The hybrid's gaps of these glasses can miss those of real films by about 2 eV either way. Silica's is 9.9 eV against a measured 8.9 (Afanas'ev and Stesmans, 2000)."], "this_stack": {"electron_barrier_ev": 1.961, "hole_barrier_ev": 2.275, "r2scan_gap_at_one_k_point_ev": 1.39}, "mean_of_all_stacks": {"electron_barrier_ev": 2.041, "hole_barrier_ev": 2.195, "percent_with_a_gap": 100.0}, "partly_crystallised": false, "strongest_bragg_peak_of_the_cations": 0.271, "mean_atom_of_the_channel_faces": {"bonds_to_insulator_anions": 2.375, "bonds_to_insulator_cations": 0.438, "bonds_along_the_face": 0.0, "share_with_under_four_bonds": 0.062}, "largest_force_left_ev_angstrom": 0.465, "quench_ps": 14.4, "structure_from_learned_potential": {"lattice_angstrom": [[12.012, 0.0, 0.0], [0.0, 12.012, 0.0], [0.0, 0.0, 32.24]], "sites_fractional": [["In", 0.0123, 0.9845, 0.4632], ["In", 0.2347, 0.2425, 0.4628], ["In", 0.9704, 0.4663, 0.4664], ["In", 0.261, 0.7858, 0.482], ["In", 0.4784, 0.9908, 0.4664], ["In", 0.7676, 0.2472, 0.4653], ["In", 0.5158, 0.5071, 0.4631], ["In", 0.7395, 0.8469, 0.4778], ["P", 0.1235, 0.3795, 0.4202], ["As", 0.3734, 0.1277, 0.4175], ["P", 0.1376, 0.8607, 0.4211], ["As", 0.3686, 0.6331, 0.427], ["P", 0.6347, 0.3726, 0.4213], ["As", 0.8809, 0.1138, 0.417], ["P", 0.6161, 0.8846, 0.4155], ["As", 0.8623, 0.6352, 0.4304], ["In", 0.0047, 0.2492, 0.3729], ["In", 0.2434, 0.9976, 0.3724], ["In", 0.9986, 0.7374, 0.3765], ["In", 0.2494, 0.5046, 0.3746], ["In", 0.5086, 0.2529, 0.3729], ["In", 0.745, 1.0, 0.3708], ["In", 0.5015, 0.7447, 0.3738], ["In", 0.7539, 0.5097, 0.375], ["P", 0.125, 0.125, 0.326], ["As", 0.375, 0.375, 0.326], ["P", 0.125, 0.625, 0.326], ["As", 0.375, 0.875, 0.326], ["P", 0.625, 0.125, 0.326], ["As", 0.875, 0.375, 0.326], ["P", 0.625, 0.625, 0.326], ["As", 0.875, 0.875, 0.326], ["In", 0.004, 0.0, 0.2794], ["In", 0.246, 0.25, 0.2794], ["In", 0.004, 0.5, 0.2794], ["In", 0.246, 0.75, 0.2794], ["In", 0.504, 0.0, 0.2794], ["In", 0.746, 0.25, 0.2794], ["In", 0.504, 0.5, 0.2794], ["In", 0.746, 0.75, 0.2794], ["P", 0.125, 0.375, 0.2329], ["As", 0.375, 0.125, 0.2329], ["P", 0.125, 0.875, 0.2329], ["As", 0.375, 0.625, 0.2329], ["P", 0.625, 0.375, 0.2329], ["As", 0.875, 0.125, 0.2329], ["P", 0.625, 0.875, 0.2329], ["As", 0.875, 0.625, 0.2329], ["In", 0.004, 0.25, 0.1863], ["In", 0.246, 0.0, 0.1863], ["In", 0.004, 0.75, 0.1863], ["In", 0.246, 0.5, 0.1863], ["In", 0.504, 0.25, 0.1863], ["In", 0.746, 0.0, 0.1863], ["In", 0.504, 0.75, 0.1863], ["In", 0.746, 0.5, 0.1863], ["P", 0.125, 0.125, 0.1397], ["As", 0.375, 0.375, 0.1397], ["P", 0.125, 0.625, 0.1397], ["As", 0.375, 0.875, 0.1397], ["P", 0.625, 0.125, 0.1397], ["As", 0.875, 0.375, 0.1397], ["P", 0.625, 0.625, 0.1397], ["As", 0.875, 0.875, 0.1397], ["In", 0.0003, 0.0035, 0.0927], ["In", 0.2503, 0.2452, 0.096], ["In", 0.0073, 0.4965, 0.0912], ["In", 0.2414, 0.7545, 0.0956], ["In", 0.5053, 0.0006, 0.093], ["In", 0.7512, 0.2463, 0.0935], ["In", 0.5024, 0.5019, 0.0946], ["In", 0.7453, 0.751, 0.092], ["P", 0.1436, 0.3726, 0.0501], ["As", 0.3737, 0.1259, 0.0469], ["P", 0.1293, 0.8828, 0.048], ["As", 0.372, 0.6316, 0.0519], ["P", 0.6268, 0.3752, 0.0499], ["As", 0.8818, 0.1316, 0.0424], ["P", 0.6323, 0.8847, 0.0451], ["As", 0.8716, 0.6242, 0.0437], ["In", 0.0313, 0.2523, 0.0009], ["In", 0.251, 0.0024, 0.9983], ["In", 0.0263, 0.7409, 0.0056], ["In", 0.2654, 0.4999, 0.002], ["In", 0.511, 0.2505, 0.0053], ["In", 0.7416, 0.0168, 0.9967], ["In", 0.4881, 0.7694, 0.0074], ["In", 0.7233, 0.5112, 0.0007], ["Ti", 0.0276, 0.6228, 0.6383], ["O", 0.7737, 0.5681, 0.5525], ["Ti", 0.3308, 0.8249, 0.9269], ["O", 0.3942, 0.8384, 0.6363], ["O", 0.3743, 0.668, 0.5847], ["O", 0.817, 0.9767, 0.9415], ["O", 0.9583, 0.3897, 0.9715], ["O", 0.9482, 0.3799, 0.8478], ["Ti", 0.2422, 0.619, 0.5728], ["Ti", 0.6599, 0.8252, 0.6917], ["Ti", 0.0796, 0.538, 0.7406], ["Mg", 0.0797, 0.3562, 0.6523], ["Ti", 0.2355, 0.3739, 0.5747], ["Ti", 0.9436, 0.9363, 0.9178], ["Ti", 0.6347, 0.6245, 0.5497], ["O", 0.8856, 0.0408, 0.6569], ["O", 0.1901, 0.4184, 0.9469], ["Ti", 0.7435, 0.0374, 0.6325], ["Ti", 0.4638, 0.7026, 0.6328], ["Ti", 0.3999, 0.0126, 0.8531], ["O", 0.1128, 0.1905, 0.8104], ["O", 0.9537, 0.8823, 0.5911], ["Ti", 0.0615, 0.7257, 0.8982], ["O", 0.6189, 0.1246, 0.9747], ["O", 0.5243, 0.9831, 0.5792], ["O", 0.0115, 0.123, 0.5541], ["O", 0.0303, 0.0518, 0.8918], ["O", 0.1862, 0.365, 0.842], ["Mg", 0.4085, 0.7831, 0.8151], ["O", 0.4868, 0.3676, 0.7904], ["O", 0.1068, 0.5887, 0.9933], ["O", 0.8965, 0.1996, 0.8093], ["Ti", 0.5517, 0.4532, 0.6773], ["Ti", 0.1554, 0.2218, 0.7362], ["O", 0.57, 0.9303, 0.716], ["Ti", 0.0572, 0.4888, 0.9519], ["O", 0.7615, 0.2134, 0.6388], ["O", 0.4703, 0.3803, 0.8774], ["O", 0.4663, 0.1251, 0.5145], ["O", 0.9315, 0.2993, 0.6701], ["O", 0.9225, 0.5765, 0.7316], ["Ti", 0.7801, 0.5142, 0.7438], ["O", 0.3186, 0.5437, 0.882], ["Ti", 0.9261, 0.748, 0.7317], ["O", 0.6664, 0.2012, 0.8099], ["Ti", 0.9075, 0.517, 0.569], ["O", 0.3307, 0.5067, 0.8037], ["Ti", 0.3836, 0.1829, 0.5569], ["Ti", 0.6078, 0.2491, 0.6304], ["Ti", 0.1458, 0.0657, 0.54], ["O", 0.0876, 0.9409, 0.802], ["O", 0.3857, 0.8599, 0.8755], ["O", 0.6434, 0.4497, 0.9478], ["Mg", 0.0836, 0.7712, 0.8014], ["Ti", 0.6538, 0.6129, 0.8357], ["Ti", 0.6197, 0.4038, 0.8939], ["O", 0.1299, 0.9467, 0.656], ["O", 0.0993, 0.6895, 0.7455], ["Ti", 0.5099, 0.0632, 0.6999], ["O", 0.9833, 0.6448, 0.5824], ["Ti", 0.1173, 0.9697, 0.7098], ["Ti", 0.25, 0.2298, 0.8299], ["Ti", 0.3632, 0.4248, 0.7559], ["O", 0.7973, 0.1344, 0.7318], ["O", 0.4094, 0.4714, 0.964], ["O", 0.3421, 0.2861, 0.6021], ["O", 0.0025, 0.471, 0.53], ["O", 0.1078, 0.5148, 0.6779], ["O", 0.6626, 0.3962, 0.6285], ["O", 0.9195, 0.4963, 0.631], ["Ti", 0.2757, 0.718, 0.739], ["Ti", 0.5098, 0.5754, 0.9453], ["Ti", 0.5628, 0.1615, 0.922], ["O", 0.1308, 0.1351, 0.968], ["O", 0.253, 0.492, 0.5401], ["O", 0.1996, 0.7556, 0.9238], ["Ti", 0.2332, 0.9582, 0.7918], ["O", 0.1839, 0.7128, 0.5321], ["Ti", 0.7874, 0.1183, 0.789], ["Mg", 0.5457, 0.6387, 0.7443], ["Mg", 0.3971, 0.9897, 0.6149], ["O", 0.4315, 0.7085, 0.9441], ["O", 0.6934, 0.4888, 0.6979], ["O", 0.7757, 0.7739, 0.7226], ["O", 0.4103, 0.9512, 0.8037], ["O", 0.4151, 0.7273, 0.7556], ["O", 0.0638, 0.3391, 0.748], ["O", 0.8341, 0.9918, 0.8143], ["O", 0.1412, 0.1074, 0.4844], ["O", 0.5792, 0.7078, 0.5953], ["O", 0.6117, 0.0961, 0.6584], ["O", 0.724, 0.7302, 0.8496], ["Ti", 0.8212, 0.3648, 0.6324], ["O", 0.2493, 0.7978, 0.7961], ["Mg", 0.1929, 0.5351, 0.8389], ["O", 0.2887, 0.0697, 0.573], ["O", 0.0011, 0.5997, 0.9187], ["O", 0.5655, 0.7096, 0.6843], ["O", 0.2469, 0.0431, 0.8447], ["O", 0.2563, 0.9846, 0.9305], ["O", 0.5127, 0.2999, 0.6712], ["O", 0.0111, 0.8398, 0.9524], ["Mg", 0.3438, 0.2489, 0.6629], ["O", 0.6845, 0.5996, 0.7777], ["O", 0.8048, 0.3951, 0.7704], ["O", 0.4538, 0.5405, 0.6483], ["O", 0.2497, 0.5469, 0.7363], ["O", 0.1129, 0.6784, 0.8506], ["Mg", 0.9773, 0.2878, 0.5452], ["O", 0.1138, 0.9269, 0.529], ["O", 0.2769, 0.2651, 0.5269], ["O", 0.5151, 0.0493, 0.8909], ["O", 0.3087, 0.6775, 0.681], ["O", 0.2187, 0.0617, 0.7487], ["O", 0.2837, 0.2857, 0.7701], ["O", 0.9112, 0.3137, 0.4881], ["O", 0.0993, 0.3289, 0.5902], ["O", 0.642, 0.7433, 0.5163], ["O", 0.8573, 0.3539, 0.5798], ["Ti", 0.902, 0.1587, 0.6928], ["O", 0.2393, 0.4919, 0.6175], ["Mg", 0.799, 0.3375, 0.8266], ["O", 0.1553, 0.705, 0.6177], ["O", 0.402, 0.8662, 0.5017], ["O", 0.8819, 0.9206, 0.4998], ["Ti", 0.5188, 0.2247, 0.7942], ["Mg", 0.9004, 0.9932, 0.5552], ["Ti", 0.4281, 0.515, 0.8492], ["O", 0.5475, 0.5251, 0.5239], ["O", 0.9643, 0.7251, 0.6681], ["O", 0.0786, 0.5036, 0.7952], ["O", 0.9245, 0.7613, 0.7866], ["O", 0.7509, 0.0437, 0.5776], ["O", 0.6213, 0.9632, 0.5068], ["O", 0.5983, 0.6321, 0.9884], ["Mg", 0.5289, 0.851, 0.5437], ["O", 0.5049, 0.1542, 0.7447], ["O", 0.558, 0.5675, 0.8904], ["O", 0.4898, 0.4927, 0.7287], ["O", 0.2295, 0.8593, 0.7192], ["O", 0.4494, 0.2446, 0.9447], ["Mg", 0.0595, 0.7905, 0.5637], ["O", 0.6616, 0.2559, 0.8972], ["O", 0.5389, 0.2026, 0.5836], ["Mg", 0.3348, 0.3606, 0.9184], ["O", 0.72, 0.8921, 0.6468], ["Mg", 0.9982, 0.0664, 0.8259], ["O", 0.5033, 0.6451, 0.8237], ["Mg", 0.8361, 0.8323, 0.8285], ["Ti", 0.6126, 0.0844, 0.5439], ["Ti", 0.2813, 0.5246, 0.6726], ["O", 0.4103, 0.1726, 0.8306], ["Mg", 0.9649, 0.8899, 0.6488], ["O", 0.9903, 0.8885, 0.7174], ["Mg", 0.2378, 0.814, 0.6551], ["O", 0.9473, 0.8307, 0.8765], ["O", 0.2488, 0.2171, 0.8929], ["Ti", 0.1702, 0.0994, 0.9129], ["O", 0.3892, 0.0828, 0.6673], ["O", 0.031, 0.1163, 0.7189], ["Ti", 0.0459, 0.3487, 0.8111], ["O", 0.1838, 0.2464, 0.6831], ["O", 0.7053, 0.4592, 0.8519], ["O", 0.6928, 0.1841, 0.5158], ["O", 0.328, 0.3951, 0.6956], ["O", 0.3699, 0.8798, 0.9823]]}, "structure_after_r2scan": {"lattice_angstrom": [[12.012, 0.0, 0.0], [0.0, 12.012, 0.0], [0.0, 0.0, 32.24]], "sites_fractional": [["In", 0.0003, 0.978, 0.4593], ["In", 0.2302, 0.2366, 0.4613], ["In", 0.9704, 0.4688, 0.4634], ["In", 0.2322, 0.8045, 0.4865], ["In", 0.4673, 0.9858, 0.4687], ["In", 0.7678, 0.2546, 0.4565], ["In", 0.5155, 0.5211, 0.4612], ["In", 0.7178, 0.8535, 0.4797], ["P", 0.1267, 0.3815, 0.4193], ["As", 0.3723, 0.1256, 0.4173], ["P", 0.1309, 0.8574, 0.4176], ["As", 0.3625, 0.6426, 0.4278], ["P", 0.6284, 0.3796, 0.419], ["As", 0.8806, 0.1142, 0.4131], ["P", 0.6076, 0.8918, 0.4156], ["As", 0.8603, 0.634, 0.4285], ["In", 0.0082, 0.252, 0.3725], ["In", 0.2423, 0.9968, 0.3727], ["In", 0.9953, 0.7339, 0.3751], ["In", 0.2541, 0.5088, 0.3749], ["In", 0.5063, 0.2511, 0.3728], ["In", 0.742, 0.9987, 0.3704], ["In", 0.4988, 0.7437, 0.3745], ["In", 0.7538, 0.5096, 0.3739], ["P", 0.125, 0.125, 0.326], ["As", 0.375, 0.375, 0.326], ["P", 0.125, 0.625, 0.326], ["As", 0.375, 0.875, 0.326], ["P", 0.625, 0.125, 0.326], ["As", 0.875, 0.375, 0.326], ["P", 0.625, 0.625, 0.326], ["As", 0.875, 0.875, 0.326], ["In", 0.004, 0.0, 0.2794], ["In", 0.246, 0.25, 0.2794], ["In", 0.004, 0.5, 0.2794], ["In", 0.246, 0.75, 0.2794], ["In", 0.504, 0.0, 0.2794], ["In", 0.746, 0.25, 0.2794], ["In", 0.504, 0.5, 0.2794], ["In", 0.746, 0.75, 0.2794], ["P", 0.125, 0.375, 0.2329], ["As", 0.375, 0.125, 0.2329], ["P", 0.125, 0.875, 0.2329], ["As", 0.375, 0.625, 0.2329], ["P", 0.625, 0.375, 0.2329], ["As", 0.875, 0.125, 0.2329], ["P", 0.625, 0.875, 0.2329], ["As", 0.875, 0.625, 0.2329], ["In", 0.004, 0.25, 0.1863], ["In", 0.246, 0.0, 0.1863], ["In", 0.004, 0.75, 0.1863], ["In", 0.246, 0.5, 0.1863], ["In", 0.504, 0.25, 0.1863], ["In", 0.746, 0.0, 0.1863], ["In", 0.504, 0.75, 0.1863], ["In", 0.746, 0.5, 0.1863], ["P", 0.125, 0.125, 0.1397], ["As", 0.375, 0.375, 0.1397], ["P", 0.125, 0.625, 0.1397], ["As", 0.375, 0.875, 0.1397], ["P", 0.625, 0.125, 0.1397], ["As", 0.875, 0.375, 0.1397], ["P", 0.625, 0.625, 0.1397], ["As", 0.875, 0.875, 0.1397], ["In", 0.9999, 0.0044, 0.0922], ["In", 0.2494, 0.2461, 0.0953], ["In", 0.0054, 0.4985, 0.0909], ["In", 0.2415, 0.7543, 0.0948], ["In", 0.5046, 0.0015, 0.0925], ["In", 0.7507, 0.2468, 0.0928], ["In", 0.5015, 0.5028, 0.094], ["In", 0.7456, 0.7504, 0.0914], ["P", 0.1425, 0.3752, 0.0491], ["As", 0.3726, 0.1259, 0.0454], ["P", 0.1292, 0.8842, 0.0466], ["As", 0.3727, 0.633, 0.0502], ["P", 0.6263, 0.3762, 0.0482], ["As", 0.8823, 0.1332, 0.0409], ["P", 0.6323, 0.8861, 0.0441], ["As", 0.8707, 0.6241, 0.0416], ["In", 0.0304, 0.2558, 0.9991], ["In", 0.2505, 0.0022, 0.9961], ["In", 0.0265, 0.7418, 0.0038], ["In", 0.264, 0.5011, 0.0005], ["In", 0.5108, 0.2493, 0.0039], ["In", 0.7422, 0.017, 0.9953], ["In", 0.4876, 0.7722, 0.0054], ["In", 0.7207, 0.5119, 0.9983], ["Ti", 0.0097, 0.6195, 0.6354], ["O", 0.7568, 0.5691, 0.5522], ["Ti", 0.3296, 0.8258, 0.9241], ["O", 0.378, 0.8319, 0.622], ["O", 0.3583, 0.6391, 0.5832], ["O", 0.817, 0.9741, 0.9398], ["O", 0.9583, 0.3913, 0.9681], ["O", 0.9375, 0.3803, 0.8416], ["Ti", 0.2275, 0.5932, 0.5701], ["Ti", 0.6539, 0.8308, 0.6861], ["Ti", 0.0707, 0.5471, 0.7373], ["Mg", 0.0845, 0.3505, 0.6473], ["Ti", 0.2283, 0.3434, 0.5702], ["Ti", 0.9432, 0.9335, 0.916], ["Ti", 0.6179, 0.6274, 0.5439], ["O", 0.8864, 0.0361, 0.6523], ["O", 0.19, 0.4157, 0.9452], ["Ti", 0.7416, 0.0393, 0.6297], ["Ti", 0.4553, 0.6967, 0.6266], ["Ti", 0.3997, 0.0153, 0.8514], ["O", 0.1133, 0.1841, 0.808], ["O", 0.9563, 0.8872, 0.5858], ["Ti", 0.0612, 0.7245, 0.8934], ["O", 0.6215, 0.1274, 0.9726], ["O", 0.4568, 0.023, 0.5815], ["O", 0.9963, 0.1175, 0.5437], ["O", 0.0291, 0.0507, 0.89], ["O", 0.1772, 0.3639, 0.8377], ["Mg", 0.4067, 0.7886, 0.8106], ["O", 0.4856, 0.363, 0.7829], ["O", 0.1081, 0.5918, 0.9896], ["O", 0.902, 0.2045, 0.8022], ["Ti", 0.552, 0.4538, 0.674], ["Ti", 0.1544, 0.217, 0.7331], ["O", 0.5634, 0.9323, 0.7119], ["Ti", 0.059, 0.4895, 0.9495], ["O", 0.7627, 0.2051, 0.6361], ["O", 0.4603, 0.3869, 0.8738], ["O", 0.4645, 0.1316, 0.5117], ["O", 0.9379, 0.2893, 0.6649], ["O", 0.9144, 0.5882, 0.728], ["Ti", 0.7707, 0.5306, 0.7419], ["O", 0.3007, 0.5505, 0.8788], ["Ti", 0.9216, 0.7568, 0.7269], ["O", 0.6715, 0.2094, 0.8058], ["Ti", 0.8906, 0.5157, 0.5665], ["O", 0.3284, 0.5058, 0.8009], ["Ti", 0.3805, 0.1428, 0.5599], ["Ti", 0.6085, 0.2468, 0.6292], ["Ti", 0.1335, 0.0644, 0.5321], ["O", 0.0852, 0.9421, 0.8023], ["O", 0.3831, 0.863, 0.8728], ["O", 0.641, 0.4532, 0.9446], ["Mg", 0.0794, 0.7769, 0.7967], ["Ti", 0.6422, 0.621, 0.8341], ["Ti", 0.6115, 0.4084, 0.8905], ["O", 0.1508, 0.9438, 0.6471], ["O", 0.0931, 0.696, 0.7416], ["Ti", 0.505, 0.0652, 0.697], ["O", 0.9654, 0.6472, 0.5808], ["Ti", 0.1325, 0.9637, 0.7027], ["Ti", 0.2468, 0.2312, 0.8283], ["Ti", 0.36, 0.4254, 0.7526], ["O", 0.8004, 0.1268, 0.7279], ["O", 0.4068, 0.4734, 0.9616], ["O", 0.3402, 0.2581, 0.5985], ["O", 0.9889, 0.4764, 0.5277], ["O", 0.0941, 0.5099, 0.6769], ["O", 0.6748, 0.3921, 0.6344], ["O", 0.9128, 0.49, 0.6276], ["Ti", 0.2804, 0.7147, 0.735], ["Ti", 0.5083, 0.5773, 0.9445], ["Ti", 0.5621, 0.1632, 0.9206], ["O", 0.1297, 0.138, 0.9659], ["O", 0.242, 0.466, 0.5374], ["O", 0.1985, 0.7569, 0.9184], ["Ti", 0.2299, 0.9618, 0.7919], ["O", 0.1702, 0.6975, 0.5319], ["Ti", 0.7902, 0.1219, 0.7854], ["Mg", 0.5491, 0.6381, 0.7335], ["Mg", 0.3275, 0.9875, 0.6221], ["O", 0.4295, 0.7102, 0.9415], ["O", 0.6755, 0.5271, 0.6979], ["O", 0.7704, 0.7793, 0.7171], ["O", 0.4103, 0.955, 0.8016], ["O", 0.4194, 0.7257, 0.7513], ["O", 0.0523, 0.321, 0.7451], ["O", 0.8339, 0.9983, 0.8132], ["O", 0.1323, 0.0971, 0.4752], ["O", 0.5552, 0.7299, 0.5837], ["O", 0.6045, 0.0953, 0.6538], ["O", 0.7165, 0.7371, 0.8471], ["Ti", 0.8261, 0.353, 0.6293], ["O", 0.2485, 0.8027, 0.7892], ["Mg", 0.1821, 0.5326, 0.8339], ["O", 0.2507, 0.0523, 0.5707], ["O", 0.0064, 0.5945, 0.9128], ["O", 0.5555, 0.7217, 0.6753], ["O", 0.2469, 0.0446, 0.8439], ["O", 0.2543, 0.9858, 0.9281], ["O", 0.5057, 0.299, 0.6669], ["O", 0.0125, 0.8363, 0.9493], ["Mg", 0.342, 0.2514, 0.6608], ["O", 0.6728, 0.6102, 0.7765], ["O", 0.791, 0.4024, 0.763], ["O", 0.4783, 0.5375, 0.6389], ["O", 0.2405, 0.5525, 0.7332], ["O", 0.1074, 0.6806, 0.8443], ["Mg", 0.9685, 0.2856, 0.5404], ["O", 0.1069, 0.9156, 0.5181], ["O", 0.2484, 0.2289, 0.5262], ["O", 0.5161, 0.0524, 0.8881], ["O", 0.3199, 0.6654, 0.6747], ["O", 0.2206, 0.0504, 0.7451], ["O", 0.2777, 0.286, 0.7655], ["O", 0.9077, 0.3163, 0.4831], ["O", 0.089, 0.3106, 0.5854], ["O", 0.6337, 0.7153, 0.5008], ["O", 0.8476, 0.3503, 0.575], ["Ti", 0.9087, 0.1508, 0.6897], ["O", 0.2269, 0.4605, 0.6166], ["Mg", 0.7876, 0.3457, 0.8196], ["O", 0.1504, 0.6732, 0.6184], ["O", 0.3794, 0.8733, 0.5055], ["O", 0.8682, 0.9164, 0.4967], ["Ti", 0.5199, 0.2242, 0.7916], ["Mg", 0.8874, 0.9921, 0.5511], ["Ti", 0.4156, 0.5252, 0.8492], ["O", 0.5339, 0.5185, 0.5232], ["O", 0.9541, 0.7314, 0.6628], ["O", 0.0697, 0.4968, 0.7895], ["O", 0.9189, 0.7753, 0.7815], ["O", 0.7393, 0.0435, 0.5744], ["O", 0.5969, 0.95, 0.5171], ["O", 0.5992, 0.6363, 0.9861], ["Mg", 0.4815, 0.8695, 0.5557], ["O", 0.5099, 0.1533, 0.7424], ["O", 0.5499, 0.5696, 0.8889], ["O", 0.4769, 0.4964, 0.7235], ["O", 0.2351, 0.8456, 0.7086], ["O", 0.4478, 0.2452, 0.9428], ["Mg", 0.0409, 0.7843, 0.5556], ["O", 0.6522, 0.26, 0.8934], ["O", 0.5634, 0.2138, 0.578], ["Mg", 0.3338, 0.358, 0.9177], ["O", 0.7106, 0.8932, 0.6403], ["Mg", 0.9956, 0.0662, 0.8252], ["O", 0.4915, 0.6545, 0.825], ["Mg", 0.8317, 0.8369, 0.8264], ["Ti", 0.6129, 0.0991, 0.5389], ["Ti", 0.2583, 0.5214, 0.6696], ["O", 0.4069, 0.1757, 0.8274], ["Mg", 0.9729, 0.8933, 0.643], ["O", 0.0029, 0.8887, 0.7098], ["Mg", 0.2342, 0.7923, 0.6484], ["O", 0.9443, 0.83, 0.8737], ["O", 0.2459, 0.2195, 0.8904], ["Ti", 0.1678, 0.1011, 0.9114], ["O", 0.3756, 0.0823, 0.6697], ["O", 0.0382, 0.1051, 0.7124], ["Ti", 0.0368, 0.3396, 0.8066], ["O", 0.1832, 0.2437, 0.6799], ["O", 0.6938, 0.4637, 0.8475], ["O", 0.6954, 0.1645, 0.503], ["O", 0.3189, 0.399, 0.6917], ["O", 0.3695, 0.8812, 0.9792]]}, "definitions": "The barrier for holes is the channel's valence edge less the insulator's, and that for electrons is the insulator's conduction edge less the channel's. By our own rule, the glass's valence edge passes over one filled level for every 20 anions, which in oxides usually puts it 0.2 to 0.7 eV under the highest, and with nitrogen can put it further. Its conduction edge passes over up to as many empty levels that are spread over fewer than ten atoms.", "run_times": ["r²SCAN and HSE06 on the channel's crystal in our DFT code (8 atoms): 118 s on 16 vCPUs (AMD EPYC).", "melt, quench and vibrations of the glass with PET-MAD, 6 runs (108 atoms): 1,388 to 2,891 s each on 4 vCPUs (AMD EPYC, Intel Xeon).", "r²SCAN relaxation of the glass in our DFT code, 6 runs (108 atoms): 123 to 564 s each on 16 vCPUs (AMD EPYC).", "levels of the glass in our DFT code, once with HSE06 and twice with dielectric-dependent PBE0, 6 runs (108 atoms): 455 to 733 s each on 16 vCPUs (AMD EPYC, Intel Xeon).", "melt and quench of the insulator on the channel with PET-MAD, 10 runs (254 atoms): 602 to 1,450 s each on 16 vCPUs (AMD EPYC, Intel Xeon).", "r²SCAN relaxation of the stack in our DFT code, 10 runs (254 atoms): 423 to 854 s each on 16 vCPUs (AMD EPYC, Intel Xeon)."]}